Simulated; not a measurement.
{"material": "amorphous SiO₂/largely crystalline HfO₂ with an oxide layer of 75% Gd and 25% In", "family": "dipole layers between amorphous silica and largely crystalline hafnia", "design": {"dopant": "Gd", "codopant": "In", "share": 25}, "added_cations_1e14_per_cm2": {"Gd": 5.44, "In": 1.81}, "method": "Learned potentials made this structure. NEP89 quenched the two films, and PET-MAD relaxed them, and then, with every mass set to 25 u, melted the middle of the stack at 5000 K, held it at 3200 K for 4.5 ps, cooled it to 1400 K in 9 ps and then to 100 K, and relaxed it. r²SCAN in VASP at 420 eV (PAW, Γ point, dipole correction) then relaxed it for up to 12 steps, towards 0.12 eV/Å. Atoms tagged 0 stayed where the potentials put them, and those tagged 2 moved as one body. A threshold shift is the vacuum step of a blank, which is the same stack with a layer of HfO₂, less this stack's. The learned potential is poor for open 4f shells, so it melted Y in place of Gd, and only the DFT relaxation tells the two apart. There Gd is trivalent, with its 4f electrons held in the core, so their levels are left out of the gap. Our DFT code has no PAW file of Eu, Gd or Yb with 4f in the core, so VASP calculated these cells. The undoped ones are our DFT code's.", "check_against_measurements": "This method missed its check: for six elements, differences between mean shifts were 0.32 V off, where 0.25 was allowed and predicting no change gives 0.44. That supports a large change's direction, and not its size. The other quantities are unchecked. Measured with Gd alone, in other stacks: about −0.35 V from a cap of unknown dose, though +0.11 V without the gate's silicon overlayer (Caraveo-Frescas et al., Applied Physics Letters, 2012). No measured shift was compared for In.", "limits": "There is no silicon channel, gate metal or fixed charge, and the layer was put at the interface by hand. The potentials have no explicit long-range electrostatics. PET-MAD's energies favour large dipoles more than r²SCAN's do, so it probably exaggerates differences between layers. The slab's free faces can set its gap. The melt's height is fixed by an assumed volume for each oxide, which the added thickness mostly repeats.", "note": "This is one small glass. Its step scatters from glass to glass by 0.6 to 1.2 V, depending on the layer, so only the mean of many is a prediction. A state's shares are of its weight inside VASP's PAW spheres, and another division would give other shares.", "zero_of_the_shifts": "The blank only adds HfO₂ to HfO₂, which should shift nothing, yet its vacuum step lies 0.26 ± 0.05 V from that of the stack with no layer, for an unknown cause. So the zero of these shifts is unsure by about that much, and those from the blank were mostly more negative than the measured ones.", "threshold_shift_of_all_cells_V": {"mean": -0.324, "standard_error": 0.075, "cells": 127, "mean_from_the_stack_with_no_layer": -0.064}, "r2SCAN": {"vacuum_step_hafnia_less_silica_eV": -0.285, "slab_gap_eV": 3.115, "highest_filled_state_shares": {"Si": 0.0, "O": 0.94, "Hf": 0.06, "Gd": 0.0, "In": 0.0}, "lowest_empty_state_shares": {"Si": 0.02, "O": 0.39, "Hf": 0.04, "Gd": 0.09, "In": 0.46}, "threshold_shift_V": -1.108, "largest_force_left_eV_per_angstrom": 0.16, "dopants": {"Gd": {"effective_coordination_number": 5.02, "oxygen_bond_angstrom": 2.282, "share_of_its_oxygens_on_Si": 0.43, "share_of_its_oxygens_on_Hf": 0.64}, "In": {"effective_coordination_number": 4.88, "oxygen_bond_angstrom": 2.139, "share_of_its_oxygens_on_Si": 0.25, "share_of_its_oxygens_on_Hf": 0.75}}, "Si_O_Si_bridges": 42, "oxygens_on_one_Si": 12, "O_O_bonds": 0}, "structure_from_the_learned_potentials": {"cell_angstrom": [10.5, 10.5, 29.0], "elements": "Si O O O O O O O O O Si Si O Si O O O O O Si O O Si Si Si O O Si O O O O O Si Si Si Si O O O Si O Si O O Si O Si O O O O O O O Si Si O O Si O Si Si O O Si O O O O O Si Hf Hf O Hf Hf O O O Hf O Hf O O O O O O O O O O O Hf Hf O O O O O O O O O O O Hf O O O Hf O Hf Hf O Hf O O Hf O Hf Hf O O Hf O O Hf O O Hf Hf O Hf O O O Hf O Hf O O Hf Gd O O O Gd O O Gd O Gd O In O In Gd O O O O Gd", "tags": "01001000000011111010000110011010001111010101011010101011001001100001111011121212221222222221112211222112122112121211121212221112211121211112122111111111111111111111", "positions_angstrom": [[1.001, 0.464, 6.187], [0.716, 9.246, 9.83], [0.733, 9.462, 5.56], [10.414, 1.648, 5.845], [4.267, 0.292, 12.93], [9.079, 9.995, 8.524], [3.467, 5.588, 7.399], [7.79, 6.24, 5.199], [2.524, 7.428, 5.574], [0.857, 7.606, 7.512], [3.625, 1.691, 6.65], [9.263, 5.832, 5.781], [8.174, 0.858, 11.987], [3.795, 9.678, 11.843], [0.408, 2.039, 19.382], [9.916, 2.632, 12.31], [6.693, 5.749, 11.965], [1.061, 4.887, 7.748], [4.21, 8.191, 12.397], [0.24, 6.236, 8.141], [2.949, 3.075, 7.137], [9.174, 3.035, 7.878], [0.988, 7.881, 5.909], [7.304, 6.102, 10.463], [3.683, 3.188, 10.679], [4.939, 6.402, 5.25], [7.831, 2.153, 5.82], [5.545, 4.678, 12.584], [0.201, 6.051, 9.733], [4.55, 7.909, 7.331], [4.648, 2.025, 10.011], [6.599, 3.22, 7.878], [0.977, 0.293, 7.792], [2.572, 4.368, 8.011], [9.218, 1.852, 11.133], [0.024, 10.465, 9.039], [10.241, 6.365, 11.242], [7.618, 9.266, 10.46], [10.41, 6.859, 5.189], [7.304, 9.302, 13.119], [3.802, 6.824, 6.366], [8.082, 2.481, 10.164], [9.294, 2.764, 6.255], [7.782, 4.861, 9.558], [5.089, 1.95, 5.983], [8.234, 9.711, 11.897], [2.873, 4.026, 9.536], [7.906, 3.385, 8.855], [2.63, 2.795, 11.814], [3.947, 0.714, 7.884], [2.137, 9.762, 11.94], [9.305, 6.053, 7.406], [10.304, 1.134, 10.15], [6.349, 5.993, 7.36], [10.378, 5.358, 12.498], [9.506, 3.038, 16.241], [7.565, 9.588, 8.854], [6.233, 4.165, 5.424], [0.89, 7.463, 11.694], [6.339, 5.727, 5.754], [6.504, 0.295, 8.629], [4.907, 0.621, 9.212], [0.782, 9.056, 11.425], [2.498, 0.951, 5.739], [7.126, 8.416, 7.835], [6.422, 2.822, 6.291], [9.533, 4.225, 5.529], [8.682, 6.86, 11.001], [6.144, 6.969, 9.674], [4.724, 4.285, 11.267], [4.408, 9.986, 10.323], [5.906, 7.376, 8.066], [8.995, 2.805, 19.629], [10.158, 5.767, 18.423], [8.171, 2.166, 15.831], [8.816, 7.041, 23.382], [5.325, 9.064, 19.585], [1.812, 8.295, 21.798], [9.868, 4.181, 15.106], [1.815, 0.32, 21.993], [3.565, 9.707, 22.282], [5.314, 8.295, 21.8], [8.929, 9.433, 19.139], [0.068, 5.891, 23.806], [3.565, 3.084, 23.753], [8.815, 5.568, 21.996], [0.065, 8.331, 23.755], [5.313, 3.044, 21.797], [7.061, 3.083, 23.752], [7.064, 8.333, 23.758], [3.566, 0.644, 23.806], [0.303, 2.079, 16.238], [2.916, 2.659, 14.856], [8.396, 1.065, 18.895], [3.565, 4.456, 22.282], [0.065, 9.706, 22.284], [2.993, 2.206, 18.62], [8.168, 9.466, 17.197], [0.066, 3.083, 23.751], [7.064, 0.644, 23.811], [1.815, 3.046, 21.797], [1.042, 7.766, 14.375], [7.676, 5.721, 17.381], [3.566, 5.893, 23.809], [5.56, 7.071, 18.944], [8.814, 8.295, 21.8], [5.317, 0.32, 21.992], [1.75, 3.58, 19.598], [7.237, 4.196, 20.017], [5.314, 5.57, 21.993], [0.676, 9.383, 17.846], [7.064, 9.706, 22.286], [1.46, 4.591, 17.862], [1.816, 7.04, 23.38], [10.307, 6.115, 14.543], [0.126, 9.633, 20.203], [3.783, 0.912, 14.761], [8.814, 0.319, 21.997], [5.468, 0.708, 19.306], [5.316, 1.791, 23.38], [7.203, 9.423, 20.154], [8.815, 1.791, 23.382], [5.314, 7.041, 23.382], [7.063, 5.894, 23.806], [10.366, 4.414, 20.108], [6.211, 5.165, 18.48], [5.741, 3.137, 18.091], [0.066, 0.644, 23.807], [1.816, 1.793, 23.38], [0.951, 6.698, 19.514], [3.613, 7.784, 15.309], [1.702, 8.465, 19.56], [7.063, 4.457, 22.282], [8.981, 7.467, 18.664], [0.066, 4.456, 22.281], [3.436, 9.455, 20.16], [5.325, 9.36, 17.611], [9.278, 3.706, 17.759], [8.22, 7.507, 16.602], [1.818, 5.571, 21.99], [4.777, 2.489, 19.634], [3.561, 8.334, 23.752], [8.814, 3.045, 21.798], [4.655, 7.525, 16.991], [1.2, 3.365, 13.289], [10.27, 6.652, 16.545], [5.636, 1.051, 15.398], [1.895, 5.234, 14.44], [2.926, 4.379, 16.252], [2.555, 10.461, 15.942], [4.759, 5.686, 13.594], [7.179, 1.703, 13.964], [4.634, 5.443, 17.065], [1.356, 0.956, 17.659], [8.522, 7.007, 14.56], [1.707, 8.501, 16.197], [9.844, 9.463, 12.071], [2.91, 6.944, 13.562], [6.366, 7.443, 13.698], [3.622, 4.201, 20.163], [6.24, 3.431, 13.3], [2.855, 7.894, 17.91], [6.349, 7.61, 15.822], [6.682, 0.766, 17.399]]}, "structure_after_r2SCAN": {"cell_angstrom": [10.5, 10.5, 29.0], "elements": "Si O O O O O O O O O Si Si O Si O O O O O Si O O Si Si Si O O Si O O O O O Si Si Si Si O O O Si O Si O O Si O Si O O O O O O O Si Si O O Si O Si Si O O Si O O O O O Si Hf Hf O Hf Hf O O O Hf O Hf O O O O O O O O O O O Hf Hf O O O O O O O O O O O Hf O O O Hf O Hf Hf O Hf O O Hf O Hf Hf O O Hf O O Hf O O Hf Hf O Hf O O O Hf O Hf O O Hf Gd O O O Gd O O Gd O Gd O In O In Gd O O O O Gd", "tags": "01001000000011111010000110011010001111010101011010101011001001100001111011121212221222222221112211222112122112121211121212221112211121211112122111111111111111111111", "positions_angstrom": [[1.001, 0.464, 6.187], [0.704, 9.204, 9.8], [0.733, 9.462, 5.56], [10.414, 1.648, 5.845], [4.372, 0.181, 12.728], [9.079, 9.995, 8.524], [3.467, 5.588, 7.399], [7.79, 6.24, 5.199], [2.524, 7.428, 5.574], [0.857, 7.606, 7.512], [3.625, 1.691, 6.65], [9.263, 5.832, 5.781], [8.146, 0.749, 11.758], [3.842, 9.556, 11.697], [0.673, 2.105, 19.102], [9.796, 2.451, 12.452], [6.649, 5.688, 11.901], [1.061, 4.887, 7.748], [4.28, 8.058, 12.179], [0.24, 6.236, 8.141], [2.949, 3.075, 7.137], [9.174, 3.035, 7.878], [0.988, 7.881, 5.909], [7.278, 6.086, 10.434], [3.612, 3.109, 10.683], [4.939, 6.402, 5.25], [7.831, 2.153, 5.82], [5.547, 4.593, 12.528], [0.171, 6.027, 9.708], [4.55, 7.909, 7.331], [4.622, 1.974, 10.024], [6.599, 3.22, 7.878], [0.977, 0.293, 7.792], [2.572, 4.368, 8.011], [9.246, 1.804, 11.108], [0.035, 10.449, 9.035], [10.206, 6.295, 11.209], [7.621, 9.138, 10.417], [10.41, 6.859, 5.189], [7.335, 9.289, 13.074], [3.802, 6.824, 6.366], [8.149, 2.543, 10.182], [9.294, 2.764, 6.255], [7.769, 4.874, 9.505], [5.089, 1.95, 5.983], [8.254, 9.625, 11.831], [2.834, 3.977, 9.532], [7.906, 3.385, 8.855], [2.558, 2.64, 11.788], [3.947, 0.714, 7.884], [2.189, 9.652, 11.853], [9.305, 6.053, 7.406], [10.361, 1.148, 10.125], [6.349, 5.993, 7.36], [10.39, 5.235, 12.394], [9.657, 3.114, 16.006], [7.565, 9.588, 8.854], [6.233, 4.165, 5.424], [0.843, 7.396, 11.659], [6.339, 5.727, 5.754], [6.504, 0.295, 8.629], [4.909, 0.599, 9.192], [0.798, 8.985, 11.393], [2.498, 0.951, 5.739], [7.126, 8.416, 7.835], [6.422, 2.822, 6.291], [9.533, 4.225, 5.529], [8.655, 6.819, 11.003], [6.111, 6.953, 9.662], [4.62, 4.233, 11.278], [4.418, 9.881, 10.183], [5.906, 7.376, 8.066], [9.259, 2.839, 19.39], [10.368, 5.821, 18.182], [8.367, 2.163, 15.703], [9.052, 7.092, 23.091], [5.555, 9.141, 19.363], [2.048, 8.346, 21.507], [9.844, 4.294, 14.901], [2.051, 0.371, 21.702], [3.801, 9.758, 21.991], [5.55, 8.346, 21.509], [9.174, 9.517, 18.897], [0.304, 5.942, 23.515], [3.8, 3.135, 23.462], [9.051, 5.619, 21.705], [0.301, 8.382, 23.464], [5.549, 3.095, 21.506], [7.297, 3.134, 23.461], [7.3, 8.384, 23.466], [3.802, 0.695, 23.515], [0.518, 2.236, 15.751], [3.162, 2.632, 14.731], [8.678, 1.12, 18.65], [3.801, 4.507, 21.99], [0.301, 9.756, 21.993], [3.245, 2.378, 18.238], [8.416, 9.533, 16.954], [0.301, 3.133, 23.46], [7.3, 0.694, 23.52], [2.051, 3.096, 21.506], [1.259, 7.771, 14.194], [8.026, 5.767, 17.236], [3.802, 5.944, 23.518], [5.81, 7.157, 18.724], [9.05, 8.346, 21.509], [5.553, 0.37, 21.701], [1.987, 3.653, 19.324], [7.451, 4.218, 19.759], [5.55, 5.621, 21.702], [0.916, 9.5, 17.592], [7.3, 9.757, 21.995], [1.659, 4.651, 17.607], [2.052, 7.091, 23.089], [10.444, 6.154, 14.348], [0.368, 9.685, 19.937], [4.031, 0.91, 14.521], [9.05, 0.37, 21.706], [5.641, 0.806, 19.069], [5.551, 1.842, 23.089], [7.429, 9.53, 19.868], [9.051, 1.842, 23.09], [5.55, 7.092, 23.091], [7.299, 5.945, 23.515], [10.601, 4.463, 19.839], [6.489, 5.263, 18.251], [5.992, 3.242, 17.803], [0.301, 0.694, 23.516], [2.052, 1.843, 23.089], [1.174, 6.759, 19.239], [3.967, 7.82, 15.032], [1.919, 8.524, 19.302], [7.299, 4.507, 21.99], [9.25, 7.572, 18.417], [0.302, 4.507, 21.99], [3.651, 9.504, 19.876], [5.51, 9.42, 17.397], [9.536, 3.718, 17.533], [8.485, 7.581, 16.406], [2.054, 5.621, 21.699], [5.035, 2.607, 19.34], [3.797, 8.385, 23.461], [9.05, 3.096, 21.507], [4.866, 7.592, 16.812], [1.192, 3.21, 13.423], [10.493, 6.695, 16.32], [5.865, 1.013, 15.152], [1.972, 5.183, 14.323], [3.257, 4.393, 16.083], [2.789, 10.467, 15.667], [4.798, 5.541, 13.616], [7.458, 1.711, 13.773], [4.94, 5.533, 16.872], [1.591, 1.094, 17.297], [8.705, 7.09, 14.363], [1.93, 8.54, 15.969], [9.872, 9.439, 12.039], [3.049, 6.849, 13.426], [6.372, 7.425, 13.655], [3.854, 4.266, 19.886], [6.301, 3.343, 13.161], [3.039, 7.904, 17.647], [6.602, 7.604, 15.754], [6.9, 0.805, 17.173]]}, "run_times": ["melt and quench of 2 cells with the learned potential PET-MAD, 64 runs (164 atoms): 2,525 to 8,018 s each on 4 vCPUs (AMD EPYC, Intel Xeon).", "r²SCAN relaxation in VASP, 128 runs (164 atoms): 1,011 to 12,956 s each on 16 vCPUs (AMD EPYC, Intel Xeon).", "HSE06 single point in VASP, 4 runs (164 atoms): 1,352 to 2,880 s each on 16 vCPUs (AMD EPYC)."]}